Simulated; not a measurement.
{"formula": "AgC12N2H8Cl", "space_group": "C2", "property": "phonon spectrum", "method": {"name": "harmonic phonons by finite displacements in r²SCAN+rVV10", "program": "Our DFT code for the forces and phonopy 4.13 for the interpolation, with our own scripts for the force constants and sums", "known_error": "In our tests of r²SCAN, 11 of 136 crystals with a measured structure had an imaginary mode, and in 7 crystals whose lowest mode was at 20i to 73i cm⁻¹, VASP's lay within 9 cm⁻¹ of it."}, "notes": ["The force constants are from frozen waves at 6 distinct wavevectors, on a superlattice that is at least 8 Å across. 2 further waves were calculated apart, and the interpolation doesn't use them.", "The LO–TO splitting is from Born charges and ε∞ found by perturbation theory in our DFT code with r²SCAN.", "The dispersion's lines are in the reciprocal axes of the conventional cell, and run from Γ up to the wave that doubles the primitive cell. A point with * is interpolated, which is least sure for the lowest branches, and can make a real mode imaginary. At ζ = 0 the longitudinal modes have their shift for that direction. On a superlattice under 10 Å across, a low mode with * can be off by half or more, as one was in our test of HfVGe. Here the interpolation may well make the lowest modes too soft.", "Wavevectors q are in the reciprocal axes of the conventional cell.", "The remaining notes are on the crystal's structure and ground state.", "r²SCAN+rVV10 puts Cu's and Ag's filled d levels too high, so such a compound's gap is typically 0.6 to 1.1 eV too narrow, and can close."], "caution": "Some of these results are doubtful; see the notes after them.", "structure": {"cell": {"a": 12.136, "b": 10.078, "c": 4.309, "beta": 108.64}, "sites": [["Ag", "2a", 0, 0.0021, 0], ["C", "4c", 0.0444, 0.4481, 0.9359], ["C", "4c", 0.0478, 0.6923, 0.9346], ["C", "4c", 0.093, 0.5696, 0.8697], ["C", "4c", 0.1775, 0.8098, 0.7527], ["C", "4c", 0.1861, 0.5736, 0.7424], ["C", "4c", 0.2284, 0.6941, 0.6807], ["N", "4c", 0.0918, 0.8095, 0.8802], ["H", "4c", 0.0784, 0.355, 0.8783], ["H", "4c", 0.2078, 0.9071, 0.7074], ["H", "4c", 0.1999, 0.1998, 0.4181], ["H", "4c", 0.2235, 0.4812, 0.6939], ["Cl", "2b", 0, 0.1342, 0.5]], "relaxed_in": "r²SCAN+rVV10", "starting_structure": "a measured one from the Crystallography Open Database"}, "values": {"has_imaginary_modes": null, "highest_frequency_cm-1": 3163, "optical_frequencies_at_gamma_cm-1": [32, 47, 71, 105, 116, 130, 130, 154, 161, 163, 199, 266, 266, 272, 415, 426, 444, 479, 506, 522, 564, 567, 623, 637, 730, 741, 749, 795, 831, 843, 867, 875, 901, 960, 967, 1004, 1012, 1018, 1053, 1070, 1098, 1118, 1158, 1173, 1223, 1248, 1250, 1294, 1339, 1366, 1378, 1426, 1446, 1449, 1472, 1522, 1533, 1592, 1609, 1627, 1639, 3137, 3140, 3148, 3149, 3153, 3161, 3161, 3163], "frequencies_at_zone_boundary_cm-1": {"q = (1, 0, 0)": [21, 30, 36, 41, 67, 77, 87, 93, 100, 137, 161, 161, 185, 201, 269, 272, 277, 419, 426, 444, 475, 506, 517, 560, 565, 624, 640, 727, 738, 754, 790, 832, 844, 873, 876, 902, 959, 965, 1004, 1014, 1017, 1051, 1070, 1103, 1118, 1162, 1174, 1228, 1244, 1250, 1284, 1342, 1366, 1374, 1427, 1444, 1453, 1473, 1522, 1537, 1589, 1611, 1625, 1639, 3138, 3139, 3148, 3150, 3152, 3161, 3161, 3163], "q = (1, 0, 1/2)": [24, 44, 51, 52, 74, 95, 99, 112, 129, 140, 146, 172, 185, 228, 252, 269, 272, 412, 425, 444, 479, 509, 516, 560, 564, 622, 639, 728, 741, 757, 789, 828, 843, 874, 880, 902, 959, 966, 1000, 1015, 1016, 1052, 1068, 1100, 1117, 1160, 1171, 1224, 1244, 1250, 1293, 1339, 1363, 1380, 1425, 1448, 1450, 1470, 1523, 1533, 1592, 1610, 1627, 1640, 3138, 3139, 3149, 3149, 3153, 3161, 3162, 3162], "q = (1/2, 1/2, 0)": [27, 31, 36, 43, 60, 78, 89, 92, 125, 128, 160, 166, 173, 200, 264, 273, 274, 416, 426, 444, 477, 506, 519, 563, 565, 624, 638, 728, 740, 752, 793, 830, 843, 872, 874, 902, 962, 964, 1004, 1014, 1017, 1052, 1070, 1100, 1118, 1162, 1173, 1225, 1246, 1249, 1289, 1340, 1366, 1376, 1427, 1446, 1451, 1473, 1522, 1535, 1591, 1610, 1627, 1639, 3138, 3139, 3148, 3149, 3153, 3161, 3161, 3163], "q = (1/2, 1/2, 1/2)": [35, 37, 40, 50, 75, 95, 108, 118, 133, 138, 148, 164, 185, 229, 248, 268, 273, 411, 424, 444, 477, 510, 518, 563, 565, 622, 639, 727, 740, 754, 793, 829, 843, 873, 876, 902, 963, 965, 1001, 1014, 1017, 1051, 1069, 1101, 1117, 1160, 1173, 1226, 1245, 1250, 1289, 1339, 1363, 1377, 1425, 1446, 1451, 1472, 1523, 1534, 1591, 1611, 1626, 1640, 3138, 3139, 3149, 3149, 3153, 3161, 3161, 3162], "q = (0, 0, 1/2)": [41, 41, 46, 62, 73, 99, 116, 117, 126, 139, 148, 154, 187, 228, 248, 267, 273, 410, 423, 444, 476, 508, 522, 565, 568, 621, 639, 726, 738, 753, 797, 831, 843, 870, 872, 901, 960, 967, 1002, 1013, 1017, 1051, 1070, 1104, 1117, 1162, 1174, 1228, 1246, 1250, 1286, 1339, 1362, 1373, 1426, 1444, 1453, 1473, 1523, 1534, 1591, 1611, 1626, 1640, 3138, 3139, 3149, 3149, 3153, 3161, 3161, 3163]}, "dispersion_cm-1": {"(ζ, 0, 0)": {"ζ = 0": [0, 0, 0, 33, 47, 79, 105, 116, 130, 130, 153, 163, 164, 199, 266, 266, 272, 415, 426, 444, 479, 506, 522, 564, 567, 623, 637, 730, 741, 751, 796, 831, 843, 872, 875, 901, 960, 967, 1004, 1012, 1018, 1053, 1070, 1098, 1118, 1159, 1173, 1223, 1248, 1250, 1294, 1339, 1366, 1378, 1426, 1446, 1450, 1472, 1522, 1533, 1592, 1609, 1627, 1639, 3138, 3140, 3148, 3149, 3153, 3161, 3161, 3163], "ζ = 1/2*": [16, 24, 33, 41, 55, 81, 89, 105, 112, 135, 160, 162, 175, 200, 264, 269, 278, 416, 425, 444, 477, 506, 519, 563, 565, 623, 638, 728, 740, 753, 793, 831, 843, 873, 874, 902, 959, 966, 1004, 1014, 1017, 1052, 1070, 1101, 1117, 1162, 1173, 1225, 1246, 1250, 1289, 1340, 1366, 1376, 1427, 1446, 1452, 1473, 1522, 1534, 1591, 1610, 1626, 1639, 3138, 3140, 3148, 3150, 3153, 3161, 3161, 3163], "ζ = 1": [21, 30, 36, 41, 67, 77, 87, 93, 100, 137, 161, 161, 185, 201, 269, 272, 277, 419, 426, 444, 475, 506, 517, 560, 565, 624, 640, 727, 738, 754, 790, 832, 844, 873, 876, 902, 959, 965, 1004, 1014, 1017, 1051, 1070, 1103, 1118, 1162, 1174, 1228, 1244, 1250, 1284, 1342, 1366, 1374, 1427, 1444, 1453, 1473, 1522, 1537, 1589, 1611, 1625, 1639, 3138, 3139, 3148, 3150, 3152, 3161, 3161, 3163]}, "(0, ζ, 0)": {"ζ = 0": [0, 0, 0, 32, 47, 71, 105, 116, 130, 130, 156, 161, 170, 199, 265, 267, 272, 415, 426, 444, 479, 506, 522, 564, 567, 623, 637, 730, 741, 749, 795, 831, 843, 867, 876, 901, 960, 967, 1004, 1012, 1018, 1053, 1070, 1098, 1119, 1158, 1173, 1223, 1248, 1250, 1294, 1339, 1366, 1378, 1426, 1446, 1449, 1472, 1522, 1534, 1592, 1609, 1627, 1640, 3137, 3140, 3149, 3149, 3153, 3161, 3161, 3163], "ζ = 1/2*": [18, 22, 37, 48, 53, 74, 98, 98, 115, 128, 163, 167, 173, 200, 267, 270, 274, 415, 427, 444, 477, 506, 520, 562, 566, 624, 638, 728, 740, 752, 793, 831, 843, 871, 874, 901, 963, 963, 1005, 1013, 1017, 1052, 1070, 1100, 1118, 1160, 1174, 1225, 1247, 1249, 1289, 1341, 1366, 1376, 1427, 1446, 1451, 1473, 1522, 1536, 1591, 1610, 1626, 1639, 3138, 3139, 3148, 3150, 3153, 3161, 3161, 3163], "ζ = 1": [21, 30, 36, 41, 67, 77, 87, 93, 100, 137, 161, 161, 185, 201, 269, 272, 277, 419, 426, 444, 475, 506, 517, 560, 565, 624, 640, 727, 738, 754, 790, 832, 844, 873, 876, 902, 959, 965, 1004, 1014, 1017, 1051, 1070, 1103, 1118, 1162, 1174, 1228, 1244, 1250, 1284, 1342, 1366, 1374, 1427, 1444, 1453, 1473, 1522, 1537, 1589, 1611, 1625, 1639, 3138, 3139, 3148, 3150, 3152, 3161, 3161, 3163]}, "(0, 0, ζ)": {"ζ = 0": [0, 0, 0, 32, 47, 72, 106, 116, 130, 130, 153, 163, 166, 209, 266, 266, 272, 415, 426, 444, 479, 506, 522, 564, 567, 623, 637, 730, 741, 752, 796, 831, 843, 872, 875, 901, 960, 967, 1004, 1012, 1018, 1053, 1070, 1098, 1118, 1158, 1173, 1223, 1248, 1250, 1294, 1339, 1366, 1378, 1426, 1446, 1449, 1472, 1522, 1533, 1592, 1609, 1627, 1639, 3137, 3140, 3148, 3149, 3153, 3161, 3161, 3163], "ζ = 1/4": [29, 31, 40, 50, 71, 80, 103, 116, 125, 133, 156, 161, 175, 221, 258, 266, 272, 412, 424, 444, 477, 507, 522, 564, 567, 622, 638, 728, 739, 753, 796, 831, 843, 871, 874, 901, 959, 967, 1003, 1013, 1017, 1052, 1070, 1101, 1118, 1160, 1173, 1225, 1247, 1250, 1290, 1339, 1364, 1376, 1426, 1446, 1451, 1473, 1523, 1534, 1591, 1610, 1626, 1640, 3138, 3140, 3148, 3149, 3153, 3161, 3162, 3163], "ζ = 1/2": [41, 41, 46, 62, 73, 99, 116, 117, 126, 139, 148, 154, 187, 228, 248, 267, 273, 410, 423, 444, 476, 508, 522, 565, 568, 621, 639, 726, 738, 753, 797, 831, 843, 870, 872, 901, 960, 967, 1002, 1013, 1017, 1051, 1070, 1104, 1117, 1162, 1174, 1228, 1246, 1250, 1286, 1339, 1362, 1373, 1426, 1444, 1453, 1473, 1523, 1534, 1591, 1611, 1626, 1640, 3138, 3139, 3149, 3149, 3153, 3161, 3161, 3163]}}, "density_of_states": {"bin_width_cm-1": 200, "percent_of_modes": [17, 6, 11, 8, 10, 12, 10, 10, 4, 0, 0, 0, 0, 0, 0, 11], "percent_imaginary": 0.8}, "mean_frequency_cm-1": null, "zero_point_energy_meV_per_atom": null, "vibrational_entropy_J_per_K_mol_atoms": null, "isochoric_heat_capacity_J_per_K_mol_atoms": null}, "ground_state": {"method": "r²SCAN+rVV10", "program": "our DFT code", "energy_above_hull_meV_per_atom": 221, "magnetic_order": "none"}, "notes_on_the_results": {"notes": ["It isn't settled whether any mode is imaginary. Although no mode is imaginary at the wavevectors that were calculated, the interpolation makes 0.8% of the modes between them imaginary, down to 45i cm⁻¹. Calculated directly at q = (1, 0, −1/4), where it gave 44i, the lowest mode is 22 cm⁻¹. At its other dips, calculated directly, the lowest mode is 30 cm⁻¹ at q = (1/2, 1/2, −1/4) and 29 cm⁻¹ at q = (0, 0, 1/4).", "The optical frequencies at Γ are without the shift of the longitudinal modes, which takes none above the highest.", "The zone's boundary is listed only where a wave doubles the cell. The softest mode there has 51% of its kinetic energy on C and 35% on Ag. H moves furthest.", "The sums over the modes don't count as values, since they need every mode to be real, which is in doubt. With every imaginary mode, which is 0.8% of all, taken as a real one of the same size, the sums over the zone give a mean frequency of 1056 cm⁻¹, a zero-point energy of 196.4 meV per atom, and at 298 K an entropy of 11.6 and a heat capacity of 9.7 J/(K·mol of atoms). The lowest gap in the spectrum runs from 187 to 199 cm⁻¹.", "The remaining notes are on the crystal's structure and ground state.", "Its volume ends 6% smaller than in the measured structure from which it began. The calculation leaves out thermal and zero-point expansion."]}, "run_times": {"this_property": ["Our DFT code, r²SCAN+rVV10 single point, 475 runs: from 7 s (24 atoms, 96 k-points) to 2.0 min (96 atoms, 24 k-points) on 16 vCPUs, summing to 4.2 h.", "Our DFT code, r²SCAN DFPT permittivity and Born charges with their ground state (24 atoms, 75 k-points, further k-points of its own for the field's response): 20 s on 16 vCPUs (AMD EPYC).", "phonopy, phonon spectrum and thermal properties from given force constants (24 atoms): 8 s on 4 vCPUs (AMD EPYC).", "phonopy, phonon density of states from given force constants (24 atoms): 4 s on 4 vCPUs (AMD EPYC).", "phonopy, phonon dispersion from given force constants (24 atoms): 2 s on 4 vCPUs (AMD EPYC).", "Together these used 68 vCPU-hours."]}}